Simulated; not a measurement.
{"formula": "C11H10AuCl4N", "space_group": "P-1", "property": "band gap", "method": {"name": "HSE06, without phonons or spin–orbit coupling, but for the values that name the coupling", "program": "dft", "known_error": ""}, "notes": ["HSE06's band edges were sought on its k-mesh, at points where the ground state's bands lie at or near their edges, and where its own levels pointed to a narrower gap. So a place that symmetry doesn't fix is usually taken from those bands, and is only rough.", "The change that spin–orbit coupling makes to the gap is from HSE06 made self-consistent with it.", "Coordinates of k are in the reciprocal axes of the conventional cell."], "values": {"band_gap_eV": 1.76, "gap_type": "indirect, but nearly direct", "valence_top_at": "near k = (0, 0.33, −0.33)", "conduction_bottom_at": "zone-boundary point k = (0, 0.5, 0)", "least_direct_gap_eV": 1.77, "least_direct_gap_at": "zone-boundary point k = (0, 0.5, −0.5)", "band_gap_with_spin_orbit_eV": 1.83, "least_direct_gap_with_spin_orbit_eV": 1.84}, "structure": {"cell": {"a": 7.745, "b": 8.363, "c": 10.688, "alpha": 91.29, "beta": 107.41, "gamma": 98.28}, "sites": [["N", "2i", 0.151, 0.2852, 0.1403], ["H", "2i", 0.0544, 0.3532, 0.5642], ["H", "2i", 0.0677, 0.1235, 0.4186], ["H", "2i", 0.1289, 0.7423, 0.9515], ["H", "2i", 0.1466, 0.4674, 0.8567], ["H", "2i", 0.1375, 0.6972, 0.2852], ["H", "2i", 0.157, 0.1752, 0.0997], ["H", "2i", 0.3382, 0.5155, 0.7066], ["H", "2i", 0.3479, 0.7672, 0.456], ["H", "2i", 0.3698, 0.0669, 0.409], ["H", "2i", 0.4271, 0.3086, 0.2341], ["Au", "2i", 0.3801, 0.0708, 0.8369], ["C", "2i", 0.0115, 0.6631, 0.8871], ["C", "2i", 0.0176, 0.5133, 0.8335], ["C", "2i", 0.1429, 0.5777, 0.247], ["C", "2i", 0.186, 0.326, 0.561], ["C", "2i", 0.193, 0.1969, 0.4792], ["C", "2i", 0.3083, 0.3684, 0.2192], ["C", "2i", 0.3109, 0.5199, 0.2766], ["C", "2i", 0.3465, 0.4189, 0.6404], ["C", "2i", 0.3622, 0.1645, 0.4746], ["C", "2i", 0.4774, 0.7415, 0.4478], ["C", "2i", 0.4823, 0.6143, 0.3623], ["Cl", "2i", 0.0837, 0.0859, 0.8314], ["Cl", "2i", 0.2816, 0.8369, 0.7012], ["Cl", "2i", 0.3225, 0.943, 0.1549], ["Cl", "2i", 0.4804, 0.3077, 0.9687]], "relaxed_in": "r²SCAN+rVV10", "starting_structure": "a measured one from the Crystallography Open Database"}, "ground_state": {"method": "r²SCAN+rVV10", "program": "dft", "energy_above_hull_meV_per_atom": 164, "band_gap_eV": 1.07, "band_gap_with_spin_orbit_eV": 1.12, "magnetic_order": "none"}, "notes_on_the_results": {"notes": ["At their nearest, the two edges' k-points lie 0.25 Å⁻¹ apart.", "The remaining notes are on the crystal's structure and ground state.", "Its volume ends 6% smaller than in the measured structure from which it began. The calculation leaves out thermal and zero-point expansion."]}, "run_times": {"this_property": ["HSE06 single point with band energies, 2 runs (54 atoms): 22 s (8 k-points, bands at 2 k-points) and 43 s (18 k-points, bands at 8 k-points) on 32 vCPUs (Intel Xeon).", "HSE06+SOC single point with band energies (54 atoms, 8 k-points, bands at 2 k-points): 3.5 min on 32 vCPUs (Intel Xeon).", "Together these used 2.4 vCPU-hours."]}}